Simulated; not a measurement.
{"formula": "W3MoTe4Se4", "space_group": "P-6m2", "property": "refractive index and optical absorption", "method": {"name": "r²SCAN with spin–orbit coupling, by independent particles, with the shift that would give HSE06's gap without the coupling, and without excitons, local fields or phonons", "program": "dft"}, "notes": ["Optical spectrum by independent particles, in the DFT code with r²SCAN and spin–orbit coupling, on the structure that r²SCAN+rVV10 relaxed, without excitons, local fields or phonons. Each transition is smeared by 0.1 eV, which limits how well an onset is placed.", "The remaining notes are on the crystal's structure and ground state.", "The ground state's two gaps alone don't show whether spin–orbit coupling has inverted the bands.", "With spin–orbit coupling a gap in r²SCAN+rVV10 is usually too narrow, unless the bands are inverted, so it needn't be nearer the real one than the gap without."], "caution": "Some of these results are doubtful; see the notes after them.", "structure": {"cell": {"a": 3.416, "c": 27.348}, "sites": [["W", "1a", 0, 0, 0], ["W", "2h", "1/3", "2/3", 0.2505], ["Mo", "1b", 0, 0, 0.5], ["Te", "2g", 0, 0, 0.1829], ["Te", "2g", 0, 0, 0.3181], ["Se", "2h", "1/3", "2/3", 0.0595], ["Se", "2h", "1/3", "2/3", 0.4407]], "relaxed_in": "r²SCAN+rVV10", "starting_structure": "a calculated one from the Alexandria database"}, "values": {"refractive_index_at_589_nm": null, "onset_of_direct_absorption_at_1_per_μm_eV": null}, "ground_state": {"method": "r²SCAN+rVV10", "program": "dft", "energy_above_hull_meV_per_atom": 60, "magnetic_order": "none"}, "notes_on_the_results": {"notes": ["Since the unshifted direct gap with the coupling is so narrow, none of the figures in these notes is given as a value.", "Every transition is moved up by 0.25 eV, which without the coupling would make the least direct gap 0.64 eV, as in HSE06. The coupling narrows r²SCAN's least direct gap by 0.24 eV, to 0.15 eV, which the shift makes 0.40 eV. It narrows r²SCAN's band gap by 0.24 eV, and the same change turns the 0.64 eV in HSE06 into 0.40 eV.", "Averaged over polarisations, absorption reaches 1 per μm (10⁴ cm⁻¹) at 1.27 eV, which is 0.88 eV above the band gap of 0.40 eV, and 10 per μm at 1.66 eV. At 589 nm (2.10 eV) it is 19 per μm. Direct absorption that is under 1 per μm, but can still matter in a thick piece, begins at the least direct gap of 0.40 eV.", "Some polarisation reaches 1 per μm at 1.26 eV, and at 1.47 eV all of them do, a spread of 0.22 eV. By axis, it is first reached at 1.26 eV across c and 1.47 eV along c.", "Up to 7 eV, the mean ε₂, smoothed by 0.1 eV, has peaks of 16 at 2.8 eV and 16 at 4.8 eV.", "With the ions held, the mean permittivity is 14.25 in the static limit, for a long-wave index of 3.78 and a birefringence of 0.788. At 589 nm the mean refractive index is 4.32 (4.61 across c and 3.71 along c), with a birefringence of 0.898. That photon's energy lies above the direct gap, so the index there is the real part of a complex one, and can change fast with the wavelength. The mean index rises by 0.1617 from 656 to 486 nm, for an Abbe number of 20.6, which doesn't count, since the crystal absorbs at or near those wavelengths.", "Sunlight (AM1.5G) offers 67.0 mA/cm² above the band gap of 0.40 eV, of which a film 500 nm thick on a mirror, with no reflection at its front, absorbs 40.4. With only the radiative loss of a perfect absorber with that gap, the film's efficiency would be 5.3%.", "Without the coupling, by the same functional and shift, absorption would reach 1 per μm at 1.45 eV, which is 0.81 eV above its band gap of 0.64 eV; the spread between polarisations would be 0.36 eV; at 589 nm the absorption would be 20 per μm and the index 4.34; the film's efficiency would be 10.9%.", "Local fields would lower the index and the absorption most for light polarised perpendicular to its layers. The shift exceeds the unshifted direct gap with the coupling, so the strength of the absorption near the edge is uncertain. The coupling could be strong enough here to have inverted the bands, which this crystal's symmetry wouldn't show. If it has, this isn't an ordinary insulator's spectrum. With the coupling the unshifted direct gap is under 0.15 eV. In this sum one k-point at so narrow a gap stands for its whole cell of the mesh, or is missed, so the absorption near the edge and the permittivity can be out several times over.", "The remaining notes are on the crystal's structure and ground state.", "The crystal's relaxation began in space group P3m1 with 12 atoms in the primitive cell, and ended within 0.03 Å of the higher symmetry of space group P-6m2.", "In r²SCAN+rVV10, a gap as narrow as this crystal's is often half the real one, or less."], "on_the_method": {"known_error": "Our tests don't cover a spectrum that fails its checks."}}, "run_times": {"this_property": ["r²SCAN single point, 2 runs (12 atoms): 9 s (49 k-points) and 22 s (242 k-points) on 4 vCPUs (AMD EPYC).", "r²SCAN single point with band energies (12 atoms, 162 k-points, bands at 66 k-points): 15 s on 16 vCPUs (AMD EPYC).", "r²SCAN single point with band energies (12 atoms, 162 k-points, bands at 18 k-points): 25 s on 4 vCPUs (AMD EPYC).", "HSE06 single point with band energies (12 atoms, 64 k-points, bands at 5 k-points): 50 s on 16 vCPUs (AMD EPYC).", "HSE06 single point (12 atoms, 64 k-points): 31 s on 16 vCPUs (AMD EPYC).", "r²SCAN+SOC single point with band energies (12 atoms, 64 k-points, with a search for the band edges over many further k-points): 17 s on 16 vCPUs (AMD EPYC).", "r²SCAN+SOC ground state and band symmetries (12 atoms, 128 k-points): 95 s on 16 vCPUs (AMD EPYC).", "r²SCAN+SOC single point with independent-particle optics (12 atoms, 162 k-points, 10,368-point k-mesh for the optics, 328 bands): 25 min on 16 vCPUs (AMD EPYC).", "r²SCAN single point with independent-particle optics (12 atoms, 162 k-points, 10,368-point k-mesh for the optics, 164 bands): 3.6 min on 16 vCPUs (AMD EPYC).", "r²SCAN single point with independent-particle optics (12 atoms, 200 k-points, 164 bands, k·p interpolation between the k-points): 1.9 min on 4 vCPUs (AMD EPYC).", "Together these used 8.8 vCPU-hours."]}}